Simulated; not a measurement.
{"formula": "MgVF5", "space_group": "C2/c", "property": "relaxed structure and formation energy", "method": {"name": "r²SCAN+U (U = 1 eV on V)", "program": "dft", "known_error": "On oxides and halides with a U in our tests, it missed measured formation enthalpies by 0.03 eV per atom and volumes by 1% on average. Its competing phases and elements may have used any of our builds. Put on one zero, their energies agreed within 0.13 meV per atom in nine of ten, but about one magnetic run in fifty ended in another state."}, "notes": ["A learned potential took the relaxation's first steps, and DFT finished it. No distortion of lower symmetry was looked for, except any that an order of spins or orbitals brings, so the crystal may be unstable against one.", "The hull is built from a list of measured and predicted phases of these elements, in the same method. Most of those were relaxed by a learned potential and then loosely by DFT, which in a few left the potential's cell as it was.", "The energies of the metals with a U, and of O₂, F₂ and Cl₂, each have a shift that is fitted to measured formation enthalpies.", "In our tests on fluorides of Cr and Co, the method favoured the metal's higher valence by about 0.2 eV per metal atom, which bears on the energy above the hull.", "A label such as F1 counts that element's sites, in the structure's order.", "The formation energy is relative to hcp Mg, V's fitted energy and F₂'s fitted energy.", "Our list of phases has no other structure of this formula, so none was compared.", "The relaxed crystal is itself among the listed phases, one from the Materials Project.", "In our tests on five chlorides and bromides, the gap in r²SCAN with a U was up to 1.5 eV too narrow. We have tested no fluoride, whose gap may be several eV too narrow.", "r²SCAN+U can choose the wrong magnetic order, or give one to a crystal that really has none."], "caution": "Some of these results are doubtful; see the notes after them.", "values": {"formation_energy_eV_per_atom": -3.438, "energy_above_hull_meV_per_atom": 36, "band_gap_eV": 1.94, "gap_is_direct": true, "least_direct_gap_eV": 1.94, "density_g_per_cm3": 3.29, "volume_Å3_per_atom": 12.28, "magnetic_order": "antiferromagnetic", "kind_of_order_is_decided_in_this_method": true, "net_moment_μB_per_formula_unit": 0.0, "dimensions_of_bonding": 3, "is_polar": false, "nearest_neighbours_Å": {"V–F": 1.89, "Mg–F": 1.92}, "neighbours": {"Mg": "7 F (5 at 1.92 to 2.08 and 2 at 2.51 Å) [distorted MgF₇ pentagonal bipyramid]", "V": "6 F (2 at 1.89, 2 at 1.91 and 2 at 2.01 Å) [VF₆ octahedron, angles 81 to 99°]", "F1": "2 V at 2.01 Å and 1 Mg at 2.08 Å", "F2": "1 V at 1.91 Å and 2 Mg at 1.99 and 2.51 Å", "F3": "1 V at 1.89 Å and 1 Mg at 1.92 Å"}, "shortest_distances_of_other_pairs_Å": {"Mg–V": 3.41, "V–V": 3.71, "Mg–Mg": 3.73}, "lowest_mixture_of_other_formulas": [{"formula": "VF3", "space_group": "R-3c", "share_of_atoms": 0.571, "formation_energy_eV_per_atom": -3.192}, {"formula": "MgF2", "space_group": "P4_2/mnm", "share_of_atoms": 0.429, "formation_energy_eV_per_atom": -3.849, "structure_is_from": "the Materials Project"}], "energy_above_that_mixture_meV_per_atom": 36}, "structure": {"cell": {"a": 8.49, "b": 6.101, "c": 7.415, "beta": 116.45}, "sites": [["Mg", "4e", 0, 0.4689, 0.25], ["V", "4a", 0, 0, 0], ["F", "4e", 0, 0.1285, 0.25], ["F", "8f", 0.021, 0.3039, 0.9511], ["F", "8f", 0.2474, 0.035, 0.6355]], "relaxed_in": "r²SCAN+U (U = 1 eV on V)", "before_relaxation": {"source": "a calculated one from the Materials Project", "space_group": "C2/c", "cell": {"a": 8.64, "b": 6.225, "c": 7.567, "beta": 116.39}, "sites": [["Mg", "4e", 0, 0.4722, 0.25], ["V", "4a", 0, 0, 0], ["F", "4e", 0, 0.1276, 0.25], ["F", "8f", 0.0166, 0.3045, 0.9469], ["F", "8f", 0.2486, 0.0262, 0.6291]]}}, "notes_on_the_results": {"notes": ["The lowest orders that were compared lie within 1 meV per magnetic atom of each other, so in this method the crystal would order only below about 10 K, if at all, unless other pairs of spins couple more strongly.", "In a separate calculation of its elastic constants at 0 K, a strain lowered the structure's energy, so it came out mechanically unstable. These values are for it undistorted.", "Through its 7 F, Mg shares edges with 2 Mg and 2 V, and corners with 4 V. Through its 6 F, V shares edges with 2 Mg, and corners with 4 Mg and 2 V (V–F–V 134°).", "Occupations of the d shells' natural orbitals, out of 1 for each spin, with U = 1 eV on V: V, majority 0.99 × 2, 0.23, 0.16, 0.13 and minority 0.19, 0.15, 0.10, 0.07, 0.06.", "The electrons with a U may settle in several states, and this is the lowest that a search found in this cell.", "The band gap is direct, at the zone-boundary point k = (0.5, 0.5, 0). Here k is in the reciprocal axes of the conventional cell."]}, "run_times": {"relaxation_and_ground_state": ["The learned potential PET-OMat, first guess at the structure, which DFT may not use (14 atoms): 8 s on 4 vCPUs (Intel Xeon).", "r²SCAN+U single point, 13 runs: from 4 s (14 atoms, 32 k-points, spin-polarised, light settings) to 42 s (14 atoms, 245 k-points, spin-polarised) on 4 vCPUs, summing to 3.6 min.", "r²SCAN+U single point, 2 runs (spin-polarised): 3 s (28 atoms, 24 k-points, light settings) and 3 s (14 atoms, 60 k-points) on one H100 GPU.", "r²SCAN+U single point, 2 runs (spin-polarised): 5 s (28 atoms, 24 k-points, light settings) and 16 s (14 atoms, 245 k-points) on 16 vCPUs.", "r²SCAN+U search for the lowest filling of the orbitals, 2 runs (14 atoms, 16 k-points, spin-polarised, light settings): 17 s to 2.0 min each on 4 vCPUs.", "r²SCAN+U relaxation (14 atoms, 60 k-points, spin-polarised, 6 steps): 4 s on one H100 GPU.", "r²SCAN+U single point with band energies, 2 runs (14 atoms, 245 k-points, spin-polarised): 20 s (bands at 46 k-points) and 27 s (bands at 196 k-points) on 16 vCPUs (Intel Xeon).", "Together these used 42 vCPU-minutes and 10 s of an H100."]}}